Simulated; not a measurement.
{"formula": "C10H15ClCuN2O2S", "space_group": "P-1", "property": "electric field gradients and quadrupole couplings", "method": {"name": "r²SCAN+rVV10", "program": "dft", "known_error": "In our tests on 74 crystals, none a known magnet or with a U, 83 quadrupole couplings lay typically 10% from the measured ones, but small ones can be far off, and in four salts with nearly degenerate d orbitals Fe's Mössbauer splittings were mostly 1.6 to 3 times too large."}, "notes": ["The gradients are for atoms at rest. Vzz is the tensor's principal value of largest size. A coupling is the size of eQVzz/h, for the isotope's tabulated quadrupole moment Q (Stone, IAEA, INDC(NDS)-0833, 2021). A site's number counts its element's sites in the structure's order.", "The gradients are those of the magnetic state, whose order, uneven filling of the orbitals or slight distortion can give a site a gradient or an asymmetry that the structure's symmetry forbids. Where it makes a site's atoms differ, the largest is given. An NQR line leaves out the hyperfine field of that order, which would split it.", "Our tests had no ²H, and no ¹⁴N in a molecule. Where water or a CH₃, NH₃ or NH₄ group turns, a measured coupling is an average, and can be far smaller.", "The remaining notes are on the crystal's structure and ground state.", "r²SCAN binds monovalent Cu in oxides too weakly against divalent Cu and the metal, by about 0.1 eV for each Cu atom in our test against measurement. So it makes Cu₂O unstable against CuO and Cu, though the real one is stable. r²SCAN binds monovalent Cu in halides too weakly against divalent Cu and the metal, by 0.3 to 0.5 eV for each Cu atom in our tests against measurement. So it makes the real CuCl, CuBr and CuI unstable, and halides with less Cu too stable.", "Without a U, the gap in r²SCAN+rVV10 of a compound with moments on an open d shell can be several times too narrow.", "r²SCAN+rVV10 can choose the wrong magnetic order, or give one to a crystal that really has none."], "caution": "Some of these results are doubtful; see the notes after them.", "values": {"sites": {"N1": {"Vzz_1e21_V_per_m2": -5.92, "asymmetry": 0.08, "isotope": "14N", "quadrupole_coupling_size_MHz": 2.92, "highest_NQR_line_MHz": 2.25}, "N2": {"Vzz_1e21_V_per_m2": 5.27, "asymmetry": 0.29, "isotope": "14N", "quadrupole_coupling_size_MHz": 2.6, "highest_NQR_line_MHz": 2.14}, "H1": {"Vzz_1e21_V_per_m2": 2.73, "asymmetry": 0.04, "isotope": "2H", "quadrupole_coupling_size_MHz": 0.188, "highest_NQR_line_MHz": 0.143}, "H2": {"Vzz_1e21_V_per_m2": 2.76, "asymmetry": 0.06, "isotope": "2H", "quadrupole_coupling_size_MHz": 0.191, "highest_NQR_line_MHz": 0.146}, "H3": {"Vzz_1e21_V_per_m2": 2.86, "asymmetry": 0.06, "isotope": "2H", "quadrupole_coupling_size_MHz": 0.198, "highest_NQR_line_MHz": 0.151}, "H4": {"Vzz_1e21_V_per_m2": 2.56, "asymmetry": 0.04, "isotope": "2H", "quadrupole_coupling_size_MHz": 0.177, "highest_NQR_line_MHz": 0.134}, "H5": {"Vzz_1e21_V_per_m2": 2.75, "asymmetry": 0.04, "isotope": "2H", "quadrupole_coupling_size_MHz": 0.19, "highest_NQR_line_MHz": 0.144}, "H6": {"Vzz_1e21_V_per_m2": 2.81, "asymmetry": 0.04, "isotope": "2H", "quadrupole_coupling_size_MHz": 0.194, "highest_NQR_line_MHz": 0.148}, "H7": {"Vzz_1e21_V_per_m2": 2.62, "asymmetry": 0.09, "isotope": "2H", "quadrupole_coupling_size_MHz": 0.181, "highest_NQR_line_MHz": 0.14}, "H8": {"Vzz_1e21_V_per_m2": 2.78, "asymmetry": 0.05, "isotope": "2H", "quadrupole_coupling_size_MHz": 0.192, "highest_NQR_line_MHz": 0.147}, "H9": {"Vzz_1e21_V_per_m2": 2.83, "asymmetry": 0.07, "isotope": "2H", "quadrupole_coupling_size_MHz": 0.196, "highest_NQR_line_MHz": 0.151}, "H10": {"Vzz_1e21_V_per_m2": 2.75, "asymmetry": 0.05, "isotope": "2H", "quadrupole_coupling_size_MHz": 0.19, "highest_NQR_line_MHz": 0.145}, "H11": {"Vzz_1e21_V_per_m2": 2.68, "asymmetry": 0.04, "isotope": "2H", "quadrupole_coupling_size_MHz": 0.185, "highest_NQR_line_MHz": 0.141}, "H12": {"Vzz_1e21_V_per_m2": 2.66, "asymmetry": 0.07, "isotope": "2H", "quadrupole_coupling_size_MHz": 0.184, "highest_NQR_line_MHz": 0.141}, "H13": {"Vzz_1e21_V_per_m2": 2.89, "asymmetry": 0.17, "isotope": "2H", "quadrupole_coupling_size_MHz": 0.2, "highest_NQR_line_MHz": 0.158}, "H14": {"Vzz_1e21_V_per_m2": 2.79, "asymmetry": 0.09, "isotope": "2H", "quadrupole_coupling_size_MHz": 0.193, "highest_NQR_line_MHz": 0.149}, "H15": {"Vzz_1e21_V_per_m2": 2.7, "asymmetry": 0.08, "isotope": "2H", "quadrupole_coupling_size_MHz": 0.187, "highest_NQR_line_MHz": 0.144}, "Cu": {"Vzz_1e21_V_per_m2": -8.25, "asymmetry": 0.02, "Vzz_axis": "at 87° to its shortest bond (to N)", "isotope": "63Cu", "quadrupole_coupling_size_MHz": 43.9, "highest_NQR_line_MHz": 21.9}, "C1": {"Vzz_1e21_V_per_m2": 3.16, "asymmetry": 0.94}, "C2": {"Vzz_1e21_V_per_m2": 2.85, "asymmetry": 0.08}, "C3": {"Vzz_1e21_V_per_m2": 2.53, "asymmetry": 0.22}, "C4": {"Vzz_1e21_V_per_m2": 4.0, "asymmetry": 0.02}, "C5": {"Vzz_1e21_V_per_m2": 2.88, "asymmetry": 0.85}, "C6": {"Vzz_1e21_V_per_m2": 3.02, "asymmetry": 0.24}, "C7": {"Vzz_1e21_V_per_m2": 3.36, "asymmetry": 0.09}, "C8": {"Vzz_1e21_V_per_m2": 2.84, "asymmetry": 0.14}, "C9": {"Vzz_1e21_V_per_m2": 2.08, "asymmetry": 0.43}, "C10": {"Vzz_1e21_V_per_m2": 3.86, "asymmetry": 0.1}, "O1": {"Vzz_1e21_V_per_m2": -11.9, "asymmetry": 0.77, "isotope": "17O", "quadrupole_coupling_size_MHz": 7.36, "highest_NQR_line_MHz": 2.02}, "O2": {"Vzz_1e21_V_per_m2": -15.5, "asymmetry": 0.99, "isotope": "17O", "quadrupole_coupling_size_MHz": 9.59, "highest_NQR_line_MHz": 2.54}, "S": {"Vzz_1e21_V_per_m2": -19.3, "asymmetry": 0.8, "isotope": "33S", "quadrupole_coupling_size_MHz": 32.4, "highest_NQR_line_MHz": 17.8}, "Cl": {"Vzz_1e21_V_per_m2": 11.8, "asymmetry": 0.08, "isotope": "35Cl", "quadrupole_coupling_size_MHz": 23.2, "highest_NQR_line_MHz": 11.6}}}, "structure": {"cell": {"a": 7.223, "b": 8.128, "c": 10.692, "alpha": 78.23, "beta": 79.58, "gamma": 85.42}, "sites": [["N", "2i", 0.2064, 0.1412, 0.1301], ["N", "2i", 0.2469, 0.0053, 0.3664], ["H", "2i", 0.1157, 0.0152, 0.6606], ["H", "2i", 0.1219, 0.3548, 0.0101], ["H", "2i", 0.1596, 0.2212, 0.8175], ["H", "2i", 0.2152, 0.7779, 0.3073], ["H", "2i", 0.2303, 0.4578, 0.6156], ["H", "2i", 0.258, 0.5341, 0.4463], ["H", "2i", 0.2503, 0.5745, 0.8173], ["H", "2i", 0.2795, 0.9153, 0.8406], ["H", "2i", 0.3363, 0.7623, 0.0566], ["H", "2i", 0.3428, 0.1002, 0.6147], ["H", "2i", 0.4179, 0.3708, 0.5082], ["H", "2i", 0.4458, 0.8462, 0.2714], ["H", "2i", 0.4293, 0.757, 0.6667], ["H", "2i", 0.4304, 0.5455, 0.9144], ["H", "2i", 0.4652, 0.4599, 0.7719], ["Cu", "2i", 0.1956, 0.2375, 0.2904], ["C", "2i", 0.1708, 0.2246, 0.0145], ["C", "2i", 0.1937, 0.1483, 0.9079], ["C", "2i", 0.218, 0.0746, 0.5789], ["C", "2i", 0.256, 0.9803, 0.9215], ["C", "2i", 0.2643, 0.978, 0.1445], ["C", "2i", 0.2743, 0.9523, 0.4869], ["C", "2i", 0.274, 0.4235, 0.521], ["C", "2i", 0.2912, 0.8941, 0.0413], ["C", "2i", 0.2975, 0.8915, 0.2768], ["C", "2i", 0.4028, 0.5672, 0.8152], ["O", "2i", 0.3423, 0.8096, 0.5305], ["O", "2i", 0.4849, 0.7202, 0.7466], ["S", "2i", 0.1155, 0.2726, 0.5028], ["Cl", "2i", 0.1101, 0.5037, 0.2095]], "relaxed_in": "r²SCAN+rVV10", "starting_structure": "a measured one from the Crystallography Open Database"}, "ground_state": {"method": "r²SCAN+rVV10", "program": "dft", "energy_above_hull_meV_per_atom": 196, "magnetic_order": "antiferromagnetic", "kind_of_order_is_decided_in_this_method": false}, "notes_on_the_results": {"notes": ["By Löwdin's projections, Cu's d orbitals hold 9.40 electrons, and dxy + dx²−y² − (dxz + dyz)/2 − dz² is −0.48, with z along the axis of Vzz. These counts move charge from anions to cations, so they compare only between sites with like neighbours, and to about 0.03 electron. A positive imbalance makes Vzz more positive, but uneven p orbitals, which aren't counted, often outweigh it.", "Where the asymmetry is near 1, Vzz's sign and axis say little.", "The remaining notes are on the crystal's structure and ground state.", "The magnetic order is undecided, since the lowest states are too close to rank with confidence.", "The gap depends on the order: in r²SCAN+rVV10 and on the same k-points, another state, with a net moment of 1.0 μB per formula unit, has a gap that is 0.07 eV narrower."]}, "run_times": {"this_property": ["r²SCAN+rVV10 single point with electric field gradients (64 atoms, 72 k-points, spin-polarised): 3.5 min on 16 vCPUs (AMD EPYC).", "r²SCAN+rVV10 single point (64 atoms, 72 k-points, spin-polarised): 4.6 min on 16 vCPUs (AMD EPYC).", "Together these used 2.1 vCPU-hours."]}}